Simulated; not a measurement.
{"formula": "SrCaZnP2", "space_group": "Cmc2_1", "property": "doping limits", "method": {"name": "r²SCAN supercells of the charged native defects, at one k-point, corrected for their size, and set against HSE06's band edges", "program": "VASP 6.6.1, with our DFT code for the band edges and the permittivity, and pydefect 0.10.1 for the correction", "known_error": "Where two crystals' limits differed by 0.75 eV or more, the one with the lower value had reached the higher measured carrier density in 26 of 26 p-type pairs, mostly against three oxides, and 36 of 47 n-type ones, and in wide gaps the limits can be too hopeful by 0.7 eV or more."}, "notes": ["A limit is the Fermi level at which the first of these native defects costs nothing, and says nothing of whether a dopant dissolves or is shallow."], "values": {"host_band_gap_eV": 1.0, "p_type_limit_above_valence_band_eV": -0.29, "n_type_limit_below_conduction_band_eV": -0.31, "growth_for_these_limits": "the best for each doping"}, "structure": {"cell": {"a": 4.075, "b": 16.369, "c": 7.348}, "sites": [["Sr", "4a", 0, 0.0315, 0], ["Ca", "4a", 0, 0.2065, 0.33], ["Zn", "4a", 0, 0.3789, 0.1061], ["P", "4a", 0, 0.171, 0.7285], ["P", "4a", 0, 0.4235, 0.7988]], "relaxed_in": "r²SCAN", "starting_structure": "a calculated one, made by putting other elements into a structure from the Materials Project or the Crystallography Open Database and relaxing it with the learned potential PET-OMat"}, "ground_state": {"method": "r²SCAN", "program": "our DFT code", "energy_above_hull_meV_per_atom": 62, "magnetic_order": "none"}, "notes_on_the_results": {"notes": ["The limits are from vacancies of Sr, Ca, Zn and P; interstitial Sr, Ca, Zn and P; the antisites P on Sr, P on Ca, P on Zn, Sr on P, Ca on P and Zn on P. Net charges are in brackets, with any spin. With its electrons paired, each is taken at its usual charges, or, if it has none, at growing charges of both signs, up to one that is too great for it, and beyond 4 only as far as its ions' full charges lead. Unpaired electrons are tried where one of those states has a level for them. A listed state needn't be the defect's stable one anywhere in the gap, and at a high charge may include carriers that the host traps beside it. The supercell has 50 atoms, and its images lie 11.0 Å apart. There, at one mean-value k-point, away from Γ, VASP relaxed 137 defect structures with PBEsol, and then, with r²SCAN, each defect's best at each charge that it held. A relaxation stops, often at its first step in the second functional, once it is predicted to gain under 4 meV more in the first or 8 meV in the second, and that gain is counted. One that runs out of steps may have up to 50 meV left. The size correction (after Kumagai and Oba) uses a static permittivity of 15.1 to 17.3 by axis.", "Aligned by the mean electrostatic potential, HSE06's valence-band top lies 0.29 eV below r²SCAN's, and its conduction-band bottom 0.11 eV above r²SCAN's, whose gap is 0.60 eV with the supercell's settings. The chemical potentials are bounded by the crystal's competing phases, calculated in our DFT code with r²SCAN at 0 K. Any lower form of its own formula is ignored. These energies put the crystal 29 meV per atom above its competing phases of other formulas, which is within the functional's error, so it is taken as level with them, which narrows the chemical potentials' range or fixes them.", "p-type limit: −0.29 eV, counted from the valence-band top into the gap, and so inside the band. Only with the Fermi level there would interstitial Zn (2+) cost nothing. By HSE06's edges that is too near the edge to tell whether p-type doping is hindered. This is with chemical potentials, counted from the elements at 0 K, of −1.96 eV for Sr, −2.07 eV for Ca, −0.57 eV for Zn and −0.55 eV for P, in equilibrium with solid Ca₂ZnP₂ (structure by analogy), solid Sr₂ZnP₂ from Alexandria, solid SrP from the Materials Project and solid SrZn₂P₂ from the Materials Project. The limit depends on how stable solid Sr₂ZnP₂ really is, for which only a predicted structure was used.", "In that growth, with the Fermi level at the valence-band top, the formation energies, in the order in which the donors would pin it, are 0.59 eV for interstitial Zn (2+), 1.51 eV for the P vacancy (3+), 1.05 eV for interstitial Ca (2+), 1.70 eV for P on Zn (3+), 1.18 eV for P on Zn (2+, spin 1/2), 1.36 eV for interstitial Sr (2+), 1.43 eV for the P vacancy (2+, spin 1/2), 3.63 eV for Ca on P (5+), 1.52 eV for interstitial P (2+, spin 1/2), 3.82 eV for Sr on P (5+), 3.23 eV for Ca on P (4+, spin 1/2), 3.30 eV for Sr on P (4+, spin 1/2), 2.58 eV for Zn on P (3+), 0.98 eV for interstitial P (+), 3.00 eV for Ca on P (3+), 3.01 eV for Sr on P (3+), 1.01 eV for P on Zn (+), 3.11 eV for P on Sr (3+), 3.60 eV for interstitial P (3+), 2.43 eV for P on Sr (2+, spin 1/2), 2.57 eV for Zn on P (2+, spin 1/2), 1.58 eV for the P vacancy (+), 1.84 eV for P on Ca (+), 2.00 eV for P on Sr (+), 4.15 eV for Ca on P (2+, spin 1/2), 2.61 eV for Zn on P (+), 4.39 eV for Sr on P (+) and 4.70 eV for Ca on P (+). Where a defect costs more at a greater charge, by these energies it never takes that charge with the Fermi level in the gap. Interstitial Zn (2+) has 3 P at 2.40 to 2.59 Å.", "n-type limit: −0.31 eV, counted from the conduction-band bottom into the gap, and so inside the band. Only with the Fermi level there would the Zn vacancy (2−) cost nothing. This is with chemical potentials, counted from the elements at 0 K, of −1.50 eV for Sr, −1.61 eV for Ca, −0.12 eV for Zn and −1.22 eV for P, in equilibrium with solid Ca₂ZnP₂ (structure by analogy), solid Sr₂ZnP₂ from Alexandria, solid SrZn₂P₂ from the Materials Project and solid Sr₄Zn₅₁ from the Materials Project. The limit depends on how stable solid Sr₂ZnP₂ really is, for which only a predicted structure was used.", "In that growth, with the Fermi level at the conduction-band bottom, the formation energies, in the order in which the acceptors would pin it, are 0.62 eV for the Zn vacancy (2−), 1.36 eV for the Ca vacancy (2−), 1.72 eV for the Sr vacancy (2−), 3.04 eV for Zn on P (3−), 2.38 eV for Zn on P (2−, spin 1/2), 3.79 eV for P on Sr (3−), 1.48 eV for interstitial P (−), 1.69 eV for the Zn vacancy (−, spin 1/2), 3.84 eV for P on Sr (2−, spin 1/2), 1.99 eV for Zn on P (−), 2.31 eV for the P vacancy (−), 3.28 eV for P on Ca (−) and 3.49 eV for P on Sr (−). Where a defect costs more at a greater charge, by these energies it never takes that charge with the Fermi level in the gap. Around the Zn vacancy (2−), its 3 nearest P (at first 2.37 Å away) move by 0.1 to 0.3 Å outwards.", "P on Ca (3+), P on Ca (2+), Zn on P (5+) and Zn on P (4+) are left out, since each doesn't hold that charge here, and takes electrons from the valence band or from distant atoms. Sr on P (2+), the P vacancy (3−), the P vacancy (2−), interstitial P (3−), interstitial P (2−), P on Sr (5−), P on Sr (4−), P on Ca (3−), P on Ca (2−), Sr on P (−), Sr on P (3−) and Ca on P (−) are left out, since each doesn't hold that charge here, and gives electrons to the conduction band or to distant atoms. Whether a defect holds a charge was tested only in PBEsol or r²SCAN, so a state that is left out might be held with the Fermi level between r²SCAN's band edge and HSE06's. Both limits lie beyond r²SCAN's own band edges, so such a state could pin the Fermi level sooner. A hole or an electron in a wide orbital that is made of a band's own states is taken to move with that band's edge from r²SCAN to HSE06. The formation energies above include that change, which is 0.57 eV for interstitial P (3+), 0.29 eV for interstitial P (2+, spin 1/2), 0.57 eV for P on Sr (3+), 0.29 eV for P on Sr (2+, spin 1/2), 0.11 eV for Ca on P (2+, spin 1/2) and 0.29 eV for the Zn vacancy (−, spin 1/2).", "The remaining notes are on the crystal's structure and ground state.", "The crystal lies 62 meV per atom above another structure of this formula, one from OQMD in space group Cmc2_1 too but with its atoms arranged differently.", "At its size, the gap in r²SCAN is typically 20 to 40% too narrow, by our tests, and can be under half the real one."]}, "run_times": {"this_property": ["Our DFT code, r²SCAN single point (10 atoms, 48 k-points): 10 s on 4 vCPUs (AMD EPYC).", "Our DFT code, HSE06 single point with band energies (10 atoms, 80 k-points, bands at 2 k-points): 1.7 min on 16 vCPUs (AMD EPYC).", "Our DFT code, r²SCAN single point with band energies (10 atoms, 80 k-points, bands at 4 k-points): 14 s on 4 vCPUs (AMD EPYC).", "Our DFT code, r²SCAN DFPT Γ-point phonons, permittivity and Born charges with their ground state (10 atoms, 120 k-points, 630-point k-mesh for the density and further k-points of its own for the field's response): 1.8 min on 16 vCPUs (AMD EPYC).", "pydefect, finite-size charge corrections, 180 runs: 2 to 3 s each on 4 vCPUs, summing to 6.9 min.", "Its runs, timed or not, include those on the perfect crystal, and any on an element, but not those behind its hull of competing phases."]}}